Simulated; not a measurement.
{"material": "amorphous Si₅₉N₄₁ at 2.867 g/cm³", "family": "covalent amorphous films", "design": {"base": "Si", "second": "N", "second_percent": 41, "third": null, "third_percent": 0, "fourth": null, "fourth_percent": 0, "packing": 104}, "nominal_atomic_percent": {"N": 41.0, "Si": 59.0}, "method": "One cell of this glass, which learned potentials quenched from the melt and DFT then relaxed. One cell's values scatter about the glass's. Springs hindered gas molecules from forming while it was hot, and where there is Si they also hinder any O from bonding to C or H. The density is an input. So fast a quench leaves far more dangling bonds than a real film has, and the composition may really crystallise or unmix. VASP then calculated the cells in r²SCAN+rVV10 at one k-point, without spin. A cell counts as relaxed if no force is over 0.15 eV/Å. A learned potential proposes how the ions follow a strain or a field, and directions in which it slides are pinned. That can leave one cell's modulus a fifth too high. The moduli are Voigt's averages, an upper bound. Neighbours are counted within 0.4 Å of the sum of their covalent radii but not across four-membered rings, and their means are over the atoms other than hydrogen. The mean bond length averages each kind of bond's median, and leaves out bonds to hydrogen. The formation energy is from the elements' crystals and molecules, whose runs had their own cutoff and k-meshes, with no correction. The electrons' responses are plain r²SCAN's. The spectrum is of independent electrons on a finer mesh, with the empty bands raised by HSE06's shift. The index is at 633 nm, from ε∞ in a finite field, with that spectrum's dispersion. A defect's absorption can pull a cell's index below √ε∞.", "check_against_measurements": {"summary": "Against measurements on deposited films, at their measured densities, this method's mean error, and its root-mean-square error in a change, were: Young's modulus 15% high and 31% (9 cases, and 4 with no value); index 31% high and 76% (10 cases, and 7 with no value); dielectric constant κ 4% low and 23% (13 cases, and 1 with no value). Over amorphous materials of all sorts, they were 1% high and 2% for 50 bond lengths, and 1% high and 13% for 53 coordination numbers. The index did no better than predicting no change. No formation energy or thermal conductivity was compared.", "properties": {"Young's modulus": {"bar": "missed, with an error in a change of 31%, against a bar of 22% and 143% for predicting no change", "least_change_taken_as_resolved": "37%"}, "dielectric constant κ": {"bar": "missed, with an error in a change of 23%, against a bar of 15% and 40% for predicting no change", "least_change_taken_as_resolved": "27%"}, "mean bond length": {"bar": "missed, with an error in a change of 2.7% among films, against a bar of 2% and 22% for predicting no change", "least_change_taken_as_resolved": "4%"}, "mean coordination number": {"bar": "missed, with an error in a change of 13% (15% among films), against a bar of 10% and 69% for predicting no change", "least_change_taken_as_resolved": "17%"}}, "failed": {"refractive index": "an error in a change of 76%, against a bar of 3.5% and 18% for predicting no change"}}, "atoms_in_the_cell": {"N": 40, "Si": 58}, "density_g_per_cm3": 2.867, "youngs_modulus_gpa": 199.758, "mean_coordination": 3.714, "mean_bond_length_angstrom": 1.962, "formation_energy_ev_per_atom": -0.607, "pressure_gpa": 2.37, "bulk_modulus_gpa": 137.648, "shear_modulus_gpa": 79.387, "hse06_gap_between_levels_at_gamma_ev": 0.616, "failures": ["It gave no response to a field. Its ε∞ was very uneven or far too large, as a level in the gap can make it, and is left out."], "structure_from_the_learned_potential": {"cubic_cell_side_angstrom": 10.824, "positions_angstrom": {"N": [[8.485, 9.62, 3.954], [0.065, 8.12, 7.798], [4.153, 2.11, 2.392], [6.569, 9.725, 8.235], [0.165, 9.753, 2.692], [0.25, 7.206, 10.538], [4.546, 1.923, 5.174], [6.773, 1.92, 7.018], [8.75, 8.683, 9.505], [8.176, 1.358, 4.528], [9.021, 0.568, 1.948], [8.509, 8.746, 6.612], [8.824, 8.549, 1.293], [9.338, 0.3, 8.777], [5.858, 7.941, 6.059], [2.774, 1.896, 8.926], [6.294, 3.041, 3.131], [0.975, 3.842, 5.732], [4.34, 9.973, 10.021], [2.425, 9.147, 1.1], [1.218, 5.669, 8.185], [1.847, 1.355, 6.212], [0.107, 9.72, 5.495], [1.709, 0.935, 1.607], [9.098, 3.104, 2.663], [7.993, 3.767, 5.238], [9.57, 5.068, 7.153], [4.286, 0.344, 7.381], [6.392, 10.496, 5.654], [1.366, 10.468, 8.101], [2.514, 7.997, 9.145], [3.82, 4.453, 4.24], [7.095, 0.025, 10.604], [0.074, 9.962, 10.731], [7.898, 5.423, 3.042], [9.71, 7.383, 4.43], [6.18, 0.049, 2.973], [9.727, 2.127, 6.759], [0.033, 1.416, 4.227], [2.486, 8.547, 6.363]], "Si": [[3.641, 3.179, 0.999], [7.838, 1.253, 0.814], [1.975, 4.755, 9.497], [8.133, 2.9, 9.98], [9.283, 9.739, 2.424], [6.321, 2.921, 8.411], [4.333, 2.274, 9.69], [5.905, 1.548, 2.088], [2.975, 0.634, 2.819], [8.158, 2.244, 5.98], [1.002, 9.264, 6.893], [8.868, 4.912, 10.765], [5.654, 9.221, 2.628], [9.4, 1.584, 3.321], [8.148, 6.585, 4.304], [9.908, 8.502, 10.765], [0.401, 5.25, 6.619], [2.611, 0.799, 7.646], [4.777, 3.062, 3.878], [1.003, 7.22, 8.939], [7.075, 8.039, 1.135], [5.017, 6.575, 6.788], [9.453, 8.898, 5.17], [0.156, 0.041, 9.284], [4.52, 5.048, 9.518], [2.837, 1.648, 4.84], [6.043, 7.585, 4.337], [7.266, 5.779, 1.48], [1.188, 2.452, 9.516], [1.44, 6.148, 0.615], [8.769, 5.802, 8.555], [9.7, 2.016, 8.49], [5.472, 0.989, 6.296], [7.788, 3.796, 3.535], [0.887, 5.25, 2.792], [0.458, 6.646, 4.598], [2.514, 7.857, 4.708], [3.542, 8.072, 7.705], [3.323, 8.656, 10.534], [0.348, 2.205, 5.795], [10.265, 3.917, 1.652], [4.194, 6.123, 4.632], [6.847, 9.186, 6.643], [9.19, 7.978, 8.009], [5.202, 7.192, 10.478], [7.913, 10.176, 9.267], [4.843, 9.834, 8.381], [3.333, 9.066, 2.661], [5.339, 0.325, 0.013], [8.144, 5.179, 6.145], [6.496, 5.214, 7.942], [3.582, 6.823, 1.558], [1.079, 10.19, 1.268], [7.275, 10.796, 4.26], [0.781, 10.613, 4.115], [1.317, 2.522, 0.978], [5.035, 5.096, 1.053], [2.113, 3.871, 4.299]]}}, "structure_relaxed_by_dft": {"cubic_cell_side_angstrom": 10.824, "positions_angstrom": {"N": [[8.464, 9.612, 3.958], [0.079, 8.126, 7.791], [4.196, 2.249, 2.355], [6.569, 9.767, 8.241], [0.09, 9.688, 2.667], [0.237, 7.211, 10.545], [4.584, 2.019, 5.181], [6.781, 1.943, 7.037], [8.755, 8.72, 9.479], [8.168, 1.356, 4.527], [8.987, 0.567, 1.952], [8.51, 8.77, 6.621], [8.764, 8.564, 1.259], [9.359, 0.342, 8.793], [5.864, 7.956, 6.077], [2.733, 1.89, 8.885], [6.347, 3.036, 3.144], [0.978, 3.85, 5.702], [4.361, 9.957, 10.039], [2.43, 9.136, 1.12], [1.226, 5.662, 8.193], [1.879, 1.363, 6.159], [0.113, 9.681, 5.476], [1.679, 0.894, 1.663], [9.113, 3.101, 2.674], [8.037, 3.759, 5.251], [9.598, 5.058, 7.168], [4.282, 0.357, 7.368], [6.384, 10.525, 5.661], [1.364, 10.476, 8.069], [2.52, 8.013, 9.145], [3.834, 4.51, 4.215], [7.086, 0.045, 10.611], [0.08, 9.941, 10.73], [7.89, 5.417, 3.067], [9.71, 7.365, 4.457], [6.159, 0.069, 2.983], [9.753, 2.109, 6.73], [0.019, 1.385, 4.213], [2.509, 8.543, 6.358]], "Si": [[3.591, 3.145, 0.957], [7.822, 1.268, 0.821], [1.915, 4.725, 9.533], [8.17, 2.899, 10.005], [9.226, 9.733, 2.412], [6.355, 2.952, 8.435], [4.29, 2.243, 9.654], [5.854, 1.553, 2.08], [2.746, 0.435, 3.04], [8.17, 2.229, 5.981], [1.018, 9.257, 6.877], [8.896, 4.918, 10.783], [5.636, 9.254, 2.637], [9.39, 1.571, 3.32], [8.139, 6.577, 4.328], [9.881, 8.51, 10.758], [0.416, 5.246, 6.625], [2.601, 0.796, 7.603], [4.812, 3.122, 3.83], [1.009, 7.227, 8.938], [7.04, 8.036, 1.142], [5.055, 6.573, 6.826], [9.437, 8.893, 5.169], [0.182, 0.045, 9.298], [4.433, 4.946, 9.466], [2.896, 1.733, 4.821], [6.062, 7.629, 4.336], [7.277, 5.783, 1.492], [1.145, 2.393, 9.513], [1.428, 6.157, 0.612], [8.802, 5.806, 8.571], [9.726, 2.04, 8.461], [5.469, 1.031, 6.29], [7.81, 3.784, 3.554], [0.87, 5.268, 2.792], [0.468, 6.649, 4.625], [2.547, 7.808, 4.712], [3.554, 8.07, 7.71], [3.33, 8.643, 10.555], [0.369, 2.186, 5.751], [10.276, 3.894, 1.672], [4.255, 6.124, 4.682], [6.843, 9.216, 6.654], [9.204, 7.986, 8.001], [5.293, 7.157, 10.42], [7.917, 10.217, 9.266], [4.841, 9.852, 8.383], [3.335, 9.017, 2.686], [5.325, 0.352, 0.043], [8.162, 5.17, 6.163], [6.576, 5.25, 7.946], [3.611, 6.817, 1.486], [1.054, 10.149, 1.289], [7.259, 10.799, 4.259], [0.736, 10.553, 4.072], [1.267, 2.44, 0.994], [5.07, 5.108, 0.972], [2.142, 3.919, 4.295]]}}, "run_times": ["melt and quenches on learned NEPs in LAMMPS, and an anneal on PET-MAD-S 1.6, 6 runs (98 to 102 atoms): 4,929 to 5,616 s each on 4 vCPUs (AMD EPYC).", "r²SCAN+rVV10 relaxation in VASP, 6 runs (98 to 102 atoms): 346 to 936 s each on 16 vCPUs (AMD EPYC).", "r²SCAN response to a field in VASP, 4 runs (98 to 102 atoms): 1,122 to 3,395 s each on 16 vCPUs (AMD EPYC, Intel Xeon).", "r²SCAN+rVV10 force constants in VASP, 3 runs (98 to 102 atoms): 453 to 677 s each on 16 vCPUs (AMD EPYC, Intel Xeon).", "r²SCAN+rVV10 elastic constants in VASP, 6 runs (98 to 102 atoms): 634 to 1,104 s each on 16 vCPUs (AMD EPYC, Intel Xeon).", "HSE06 levels in VASP, 4 runs (98 to 102 atoms): 80 to 117 s each on 16 vCPUs (AMD EPYC).", "r²SCAN optical spectrum in VASP, 4 runs (98 to 102 atoms): 339 to 485 s each on 16 vCPUs (AMD EPYC).", "a step, with no result: 6,990 s on 16 vCPUs (AMD EPYC)."]}